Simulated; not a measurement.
{"material": "amorphous Y₀.₈Ta₀.₂O₁.₇ on SiGe₃", "family": "amorphous insulators on silicon, germanium and other cubic channels", "design": {"channel": "SiGe3", "host": "Y", "guest": "Ta", "share": 0.2, "nitrogen": 0}, "what": "one cell of amorphous Y₀.₈Ta₀.₂O₁.₇", "formula": "Ta7Y29O61", "method": "Quenched from the melt with the learned potential PET-MAD, which also gave the vibrations, and relaxed with its cell in r²SCAN (our DFT code). The gap with vibrations is from one snapshot, so its difference from the gap at rest is noisy. A gap is at Γ. It passes over one filled level for every 20 anions, and up to as many empty ones that are spread over fewer than ten atoms. The optical permittivity is from r²SCAN in VASP.", "check_against_measurements": {"summary": "This method failed its check, against internal photoemission from one group on 12 channels and photoemission from seven groups on silicon. Between channels, a change in the insulator's conduction edge over the channel's valence edge was 0.68 eV off (root mean square), where 0.5 was allowed and predicting no change gives 0.70. A change of insulator was 0.69 eV off for electrons, against 0.64, and 0.87 for holes, against 0.92. Without silica, both were about twice as far off as predicting no change. Against internal photoemission, the conduction edges of insulators other than silica lay 0.5 eV too low on silicon, on average, and 0.5 eV too high on germanium. Barriers for holes were 0.7 eV too high on average, and Al₂O₃'s and HfO₂'s on silicon 0.9 to 2.3 eV too high. Nine of the alloy channels weren't compared, SiGe among them. The channel's gap, which the barrier for electrons subtracts, is unchecked, as are the density, the permittivity and the bonds.", "properties": {}}, "caveats": ["By our own rule, a cell is partly crystallised if its cations' strongest Bragg peak is over half a perfect crystal's. Glassy ones have 0.15 to 0.4 of it, and some lie between.", "The hybrid's gaps of these glasses can miss those of real films by about 2 eV either way. Silica's is 9.9 eV against a measured 8.9 (Afanas'ev and Stesmans, 2000)."], "quench_ps": 14.4, "partly_crystallised": false, "density_g_cm3": 5.778, "optical_permittivity_zz": 3.903, "gap_ev": {"r2scan": 4.21, "hse06": 5.275, "dielectric_dependent_pbe0": 6.089, "dielectric_dependent_pbe0_with_vibrations": 5.767}, "cations": {"Ta": {"anions_around": 5.857, "median_bond_angstrom": 1.977}, "Y": {"anions_around": 6.586, "median_bond_angstrom": 2.298}}, "largest_force_left_ev_angstrom": 0.06, "structure_from_learned_potential": {"lattice_angstrom": [[11.171, 0.0, 0.0], [0.0, 11.171, 0.0], [0.0, 0.0, 11.171]], "sites_fractional": [["Ta", 0.1854, 0.5056, 0.452], ["O", 0.682, 0.3925, 0.7907], ["O", 0.1913, 0.4377, 0.8115], ["Y", 0.6839, 0.4893, 0.9777], ["Y", 0.1952, 0.6418, 0.1805], ["Y", 0.7581, 0.2393, 0.1161], ["Y", 0.1637, 0.0198, 0.1271], ["Y", 0.3879, 0.977, 0.8443], ["O", 0.2314, 0.0761, 0.4937], ["O", 0.072, 0.3776, 0.4638], ["O", 0.5654, 0.4237, 0.3744], ["Y", 0.4465, 0.7593, 0.3425], ["O", 0.6351, 0.5939, 0.6235], ["O", 0.525, 0.8538, 0.9283], ["O", 0.2622, 0.4365, 0.2887], ["Y", 0.0078, 0.4561, 0.9], ["Y", 0.5836, 0.221, 0.768], ["O", 0.4809, 0.1584, 0.417], ["Ta", 0.4255, 0.7635, 0.0432], ["Y", 0.4767, 0.0101, 0.5535], ["O", 0.2256, 0.8897, 0.7599], ["O", 0.0746, 0.7825, 0.1061], ["O", 0.5127, 0.1171, 0.9525], ["O", 0.6577, 0.1074, 0.6138], ["Y", 0.9071, 0.6774, 0.1273], ["Ta", 0.21, 0.9343, 0.3866], ["O", 0.3025, 0.0371, 0.2719], ["O", 0.4031, 0.6117, 0.713], ["Y", 0.982, 0.7259, 0.4804], ["Ta", 0.4232, 0.2496, 0.0198], ["Ta", 0.8698, 0.7392, 0.7724], ["O", 0.5286, 0.3279, 0.6158], ["O", 0.0683, 0.5116, 0.0865], ["O", 0.1393, 0.2046, 0.6821], ["Y", 0.1282, 0.8092, 0.9217], ["Y", 0.451, 0.4492, 0.2153], ["O", 0.8707, 0.6461, 0.6316], ["Y", 0.1597, 0.3363, 0.1132], ["O", 0.9341, 0.1121, 0.7607], ["O", 0.409, 0.1211, 0.7139], ["Y", 0.8187, 0.9975, 0.6279], ["O", 0.3542, 0.8696, 0.4802], ["O", 0.7797, 0.1119, 0.9429], ["O", 0.7845, 0.826, 0.1192], ["O", 0.9748, 0.8603, 0.719], ["Y", 0.7325, 0.8333, 0.3225], ["Y", 0.4776, 0.5016, 0.5457], ["O", 0.7486, 0.616, 0.8316], ["O", 0.9189, 0.4346, 0.7289], ["O", 0.3047, 0.898, 0.0154], ["O", 0.9403, 0.1188, 0.5197], ["O", 0.8388, 0.375, 0.9902], ["Y", 0.6833, 0.9522, 0.0155], ["O", 0.5773, 0.3464, 0.0679], ["Y", 0.2929, 0.2305, 0.3741], ["Y", 0.1085, 0.017, 0.6543], ["O", 0.5694, 0.9261, 0.3911], ["O", 0.5121, 0.6288, 0.955], ["O", 0.2728, 0.1692, 0.0231], ["O", 0.7796, 0.4033, 0.5343], ["O", 0.742, 0.8519, 0.7813], ["O", 0.8687, 0.6793, 0.3241], ["O", 0.8398, 0.8741, 0.4808], ["O", 0.4199, 0.2427, 0.1988], ["O", 0.2741, 0.6784, 0.9793], ["Y", 0.9623, 0.151, 0.3228], ["O", 0.4046, 0.6424, 0.1759], ["Y", 0.2873, 0.7481, 0.6186], ["Ta", 0.761, 0.49, 0.6799], ["O", 0.7918, 0.265, 0.3108], ["Y", 0.5685, 0.7204, 0.7729], ["O", 0.6206, 0.6743, 0.3607], ["Y", 0.2987, 0.2959, 0.7033], ["O", 0.1389, 0.61, 0.5792], ["O", 0.4312, 0.329, 0.8602], ["O", 0.054, 0.2672, 0.9436], ["Y", 0.6443, 0.2588, 0.463], ["O", 0.3451, 0.6165, 0.4526], ["O", 0.06, 0.9993, 0.9484], ["Y", 0.4994, 0.049, 0.2509], ["O", 0.7488, 0.5465, 0.1514], ["O", 0.097, 0.61, 0.3483], ["O", 0.6709, 0.0664, 0.1688], ["O", 0.3044, 0.3842, 0.5254], ["O", 0.1227, 0.8587, 0.519], ["O", 0.4665, 0.8658, 0.6939], ["Ta", 0.9548, 0.1317, 0.9332], ["O", 0.134, 0.2103, 0.254], ["O", 0.9699, 0.6788, 0.8991], ["Y", 0.3457, 0.5199, 0.8842], ["O", 0.5059, 0.8566, 0.1637], ["O", 0.2544, 0.8083, 0.2785], ["Y", 0.9828, 0.2888, 0.6131], ["O", 0.9418, 0.1372, 0.1158], ["O", 0.0658, 0.9769, 0.3014], ["Y", 0.7414, 0.5253, 0.341], ["O", 0.3337, 0.4098, 0.0537]]}, "structure_after_r2scan": {"lattice_angstrom": [[11.339, 0.287, 0.09], [0.287, 10.951, -0.055], [0.09, -0.055, 11.166]], "sites_fractional": [["Ta", 0.1892, 0.5094, 0.4517], ["O", 0.6838, 0.3922, 0.7852], ["O", 0.2038, 0.448, 0.8095], ["Y", 0.6956, 0.4756, 0.9748], ["Y", 0.1977, 0.6486, 0.1789], ["Y", 0.7468, 0.2202, 0.125], ["Y", 0.153, 0.0306, 0.1261], ["Y", 0.3811, 0.9834, 0.8488], ["O", 0.2161, 0.0866, 0.4949], ["O", 0.0831, 0.3763, 0.4613], ["O", 0.5681, 0.4195, 0.3752], ["Y", 0.445, 0.7567, 0.3413], ["O", 0.6366, 0.5956, 0.62], ["O", 0.5174, 0.8534, 0.9286], ["O", 0.2641, 0.4366, 0.2876], ["Y", 0.033, 0.4648, 0.8877], ["Y", 0.5862, 0.2184, 0.7668], ["O", 0.4747, 0.1571, 0.4203], ["Ta", 0.4208, 0.7645, 0.0429], ["Y", 0.4796, 0.0041, 0.5559], ["O", 0.223, 0.8944, 0.7628], ["O", 0.0711, 0.7891, 0.108], ["O", 0.5224, 0.1134, 0.9498], ["O", 0.6559, 0.1006, 0.6114], ["Y", 0.9153, 0.6684, 0.1315], ["Ta", 0.2049, 0.94, 0.3897], ["O", 0.297, 0.0398, 0.2744], ["O", 0.407, 0.6124, 0.7121], ["Y", 0.9787, 0.7308, 0.48], ["Ta", 0.427, 0.249, 0.0182], ["Ta", 0.8678, 0.7413, 0.7747], ["O", 0.5316, 0.3266, 0.6154], ["O", 0.0703, 0.5199, 0.0819], ["O", 0.139, 0.2137, 0.6914], ["Y", 0.1212, 0.82, 0.9239], ["Y", 0.4528, 0.4462, 0.2187], ["O", 0.868, 0.65, 0.6306], ["Y", 0.1663, 0.3438, 0.1109], ["O", 0.9285, 0.1325, 0.7624], ["O", 0.4125, 0.1224, 0.7147], ["Y", 0.8244, 0.0022, 0.6272], ["O", 0.35, 0.8744, 0.4833], ["O", 0.7832, 0.0881, 0.9528], ["O", 0.7775, 0.8099, 0.1187], ["O", 0.9671, 0.8648, 0.7189], ["Y", 0.7279, 0.8267, 0.3187], ["Y", 0.4802, 0.5022, 0.5462], ["O", 0.7522, 0.6149, 0.8335], ["O", 0.9218, 0.4385, 0.7347], ["O", 0.2986, 0.9021, 0.0183], ["O", 0.9382, 0.1228, 0.5206], ["O", 0.8327, 0.317, 0.969], ["Y", 0.6794, 0.9404, 0.0123], ["O", 0.5788, 0.3483, 0.07], ["Y", 0.2847, 0.2317, 0.3743], ["Y", 0.104, 0.0239, 0.6638], ["O", 0.5631, 0.9159, 0.3913], ["O", 0.5161, 0.6243, 0.954], ["O", 0.2841, 0.1688, 0.0149], ["O", 0.7882, 0.3952, 0.5378], ["O", 0.7366, 0.8553, 0.7889], ["O", 0.8661, 0.6673, 0.3275], ["O", 0.8348, 0.8781, 0.476], ["O", 0.4219, 0.239, 0.196], ["O", 0.2745, 0.6817, 0.9786], ["Y", 0.964, 0.1643, 0.3236], ["O", 0.4034, 0.6405, 0.1734], ["Y", 0.285, 0.7517, 0.6199], ["Ta", 0.7643, 0.492, 0.6792], ["O", 0.7853, 0.2709, 0.313], ["Y", 0.5684, 0.7195, 0.7743], ["O", 0.6197, 0.6628, 0.3428], ["Y", 0.3006, 0.2956, 0.7007], ["O", 0.1381, 0.613, 0.5814], ["O", 0.435, 0.3277, 0.8575], ["O", 0.0604, 0.2788, 0.9565], ["Y", 0.6404, 0.2503, 0.4629], ["O", 0.3436, 0.6161, 0.452], ["O", 0.0583, 0.0172, 0.9457], ["Y", 0.4915, 0.045, 0.253], ["O", 0.7798, 0.5192, 0.1407], ["O", 0.099, 0.6162, 0.3478], ["O", 0.6663, 0.0518, 0.178], ["O", 0.3091, 0.3855, 0.5247], ["O", 0.1193, 0.8635, 0.5217], ["O", 0.4604, 0.8648, 0.6968], ["Ta", 0.9397, 0.1585, 0.936], ["O", 0.1323, 0.2153, 0.2458], ["O", 0.9729, 0.6823, 0.8972], ["Y", 0.3584, 0.5224, 0.8839], ["O", 0.4969, 0.8546, 0.164], ["O", 0.2537, 0.8083, 0.2821], ["Y", 0.9838, 0.294, 0.61], ["O", 0.937, 0.1398, 0.1245], ["O", 0.0641, 0.9841, 0.3032], ["Y", 0.7477, 0.5086, 0.3333], ["O", 0.338, 0.414, 0.0536]]}, "run_times": ["r²SCAN and HSE06 on the channel's crystal in our DFT code (8 atoms): 227 s on 16 vCPUs (AMD EPYC).", "melt, quench and vibrations of the glass with PET-MAD, 6 runs (97 atoms): 1,615 to 3,636 s each on 4 vCPUs (AMD EPYC).", "r²SCAN relaxation of the glass in our DFT code, 6 runs (97 atoms): 122 to 611 s each on 16 vCPUs (AMD EPYC, Intel Xeon).", "levels of the glass in our DFT code, once with HSE06 and twice with dielectric-dependent PBE0, 6 runs (97 atoms): 213 to 469 s each on 16 vCPUs (AMD EPYC, Intel Xeon).", "melt and quench of the insulator on the channel with PET-MAD, 10 runs (223 atoms): 535 to 1,712 s each on 16 vCPUs (AMD EPYC, Intel Xeon).", "r²SCAN relaxation of the stack in our DFT code, 10 runs (223 atoms): 202 to 506 s each on 16 vCPUs (AMD EPYC, Intel Xeon)."]}